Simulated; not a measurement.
{"formula": "Sr3AgF7", "space_group": "Cmcm", "property": "orbital make-up of the electronic states", "method": {"name": "r²SCAN, with Löwdin's projections of the states", "program": "our DFT code", "known_error": "In our tests on 61 crystals, our DFT code and VASP agreed within 0.05 eV on a centre and 1 point on a share nine times in ten, but another choice of orbitals often changes a share by 10 to 60% of itself, and typically moves a centre by 0.1 eV, or by 0.3 for an early metal's d and 0.7 for a metal's p."}, "notes": ["Our DFT code projects the states on free atoms' orbitals, made orthogonal by Löwdin's method, and our own script averages over energy, so counts and shares are approximate.", "A shell's centre is the mean energy of the middle 80% of its filled states, over all its element's atoms, and its marks are the means around their 10% and 90% points. Its count includes its share of the bonds, so a formally empty shell has one too.", "What a shell has below the lowest energy that is counted, as in the 2s bands of N, O and F, is left out, so its count can be short.", "Energies are from the valence-band top, and states are counted down to −12 eV. A shell may have gaps between its marks, so its centre is a mean and needn't be a level. Weight in a distant band can pull a mark far out, and the centre too.", "The shares of the highest filled and the lowest empty state are means over any states that are degenerate with them. Those within 0.3 eV can differ, since a flatter band nearby can outweigh that state.", "The empty d shell of Sr is projected on for the shares, and not for the counts.", "The d shell of Sr is wide enough to take in part of the neighbours' states, so its weight in the filled states can be too high.", "The remaining notes are on the crystal's structure and ground state.", "r²SCAN puts Cu's and Ag's filled d levels too high, so such a compound's gap is typically 1 to 2 eV too narrow, and can close."], "caution": "Some of these results are doubtful; see the notes after them.", "structure": {"cell": {"a": 11.116, "b": 8.228, "c": 8.042}, "sites": [["Ag", "4a", 0, 0, 0], ["Sr", "4b", 0, 0.5, 0], ["Sr", "8g", 0.2187, 0.2055, 0.25], ["F", "4c", 0, 0.1352, 0.25], ["F", "8g", 0.1384, 0.4767, 0.25], ["F", "16h", 0.1303, 0.2472, 0.5336]], "relaxed_in": "r²SCAN", "starting_structure": "a calculated one from the Alexandria database"}, "values": {"filled_shells": {"Ag 4d": {"electrons_per_atom": 9.9, "centre_eV": -1.27, "lower_mark_eV": -3.3, "upper_mark_eV": -0.3}, "F 2p": {"electrons_per_atom": 5.8, "centre_eV": -3.67, "lower_mark_eV": -4.6, "upper_mark_eV": -2.7}}, "shares_within_0.3_eV_of_the_valence_band_top_percent": {"Ag 4d": 72, "F 2p": 25, "Sr 4d": 1, "the rest": 2}, "shares_within_0.3_eV_of_the_conduction_band_bottom_percent": {"Sr 4d": 10, "F 2p": 8, "Ag 4d": 2, "the rest": 80}, "shares_of_the_highest_filled_state_percent": {"Ag 4d": 70, "F 2p": 27, "Sr 4d": 1, "the rest": 2}, "shares_of_the_lowest_empty_state_percent": {"Sr 4d": 9, "F 2p": 7, "Ag 4d": 2, "the rest": 82}}, "ground_state": {"method": "r²SCAN", "program": "our DFT code", "energy_above_hull_meV_per_atom": 108, "magnetic_order": "none"}, "notes_on_the_results": {"notes": ["The rest of the states lies in shells that aren't named, such as most elements' outer s, or in no orbital, as between the atoms. At the conduction-band bottom it is so large that the named shells are a poor description. Most metals' empty p shells aren't projected on, so their neighbours' counts and shares take in part of that weight."]}, "run_times": {"this_property": ["Our DFT code, r²SCAN single point with density of states, 2 runs (22 atoms, 48 k-points, 567-point k-mesh for the density of states): 21 to 59 s each on 16 vCPUs.", "Of these, the runs added for the analysis of the shells (methods run: r²SCAN) used 16 vCPU-minutes.", "Of these, the runs added for the analysis of the band edges (methods run: r²SCAN) used 5.6 vCPU-minutes.", "A calculation may also rest on runs that weren't added for it."]}}